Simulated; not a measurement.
{"formula": "Sr2Ca4Sb3F2", "space_group": "I4/mmm", "property": "electric field gradients and quadrupole couplings", "method": {"name": "r²SCAN+rVV10", "program": "dft", "known_error": "In our tests on 74 crystals, 83 quadrupole couplings of various elements lay typically 10% from the measured ones, and within 25% four times in five, though small ones can be far off."}, "notes": ["The gradients are for atoms at rest. Vzz is the tensor's principal value of largest size. A coupling is the size of eQVzz/h, for the isotope's tabulated quadrupole moment Q (Stone, IAEA, INDC(NDS)-0833, 2021). A site's number counts its element's sites in the structure's order.", "Spin–orbit coupling is left out, which can move the gradients at and beside Sb. In our tests it moved some heavy elements' by next to nothing, and Bi's in Bi₂Se₃ by over half."], "caution": "Some of these results are doubtful; see the notes after them.", "structure": {"cell": {"a": 4.806, "c": 25.475}, "sites": [["Sr", "4e", 0, 0, 0.3017], ["Ca", "8g", 0, 0.5, 0.0794], ["Sb", "2a", 0, 0, 0], ["Sb", "4e", 0, 0, 0.1691], ["F", "4e", 0, 0, 0.4058]], "relaxed_in": "r²SCAN+rVV10", "starting_structure": "a calculated one from the Alexandria database"}, "values": {"sites": {"Sr": {"Vzz_1e21_V_per_m2": -0.55, "asymmetry": 0.0, "isotope": "87Sr", "quadrupole_coupling_size_MHz": 4.03, "highest_NQR_line_MHz": 0.672}, "Ca": {"Vzz_1e21_V_per_m2": 2.07, "asymmetry": 0.01, "isotope": "43Ca", "quadrupole_coupling_size_MHz": 2.04, "highest_NQR_line_MHz": 0.437}, "Sb1": {"Vzz_1e21_V_per_m2": -3.23, "asymmetry": 0.0, "Vzz_axis": "along c", "isotope": "121Sb", "quadrupole_coupling_size_MHz": 42.4, "highest_NQR_line_MHz": 12.7}, "Sb2": {"Vzz_1e21_V_per_m2": -0.51, "asymmetry": 0.0, "Vzz_axis": "along c (towards a neighbouring Sr)", "isotope": "121Sb", "quadrupole_coupling_size_MHz": 6.67, "highest_NQR_line_MHz": 2.0}, "F": {"Vzz_1e21_V_per_m2": -2.56, "asymmetry": 0.0}}}, "ground_state": {"method": "r²SCAN+rVV10", "program": "dft", "energy_above_hull_meV_per_atom": 57, "magnetic_order": "none"}, "notes_on_the_results": {"notes": ["By Löwdin's projections, Sb1's p orbital along the axis of Vzz holds 1.39 electrons, and the two across it 1.42 each on average; Sb2's p orbital along the axis of Vzz holds 1.39 electrons, and the two across it 1.38 each on average. These counts move charge from anions to cations, so they compare only between sites with like neighbours, and to about 0.03 electron. In our tests an imbalance of under 0.2 electron followed the gradient poorly.", "At Sr, Ca and F, a coarser mesh of k-points may change the gradient by up to a quarter, or by 0.04 × 10²¹ V/m² where it is small."]}, "run_times": {"this_property": ["r²SCAN+rVV10 single point with electric field gradients (11 atoms, 675 k-points): 11 s on 16 vCPUs (AMD EPYC).", "r²SCAN+rVV10 single point with electric field gradients (11 atoms, 288 k-points): 18 s on 4 vCPUs (AMD EPYC).", "r²SCAN+rVV10 single point (11 atoms, 288 k-points): 31 s on 4 vCPUs (AMD EPYC).", "Together these used 6.2 vCPU-minutes."]}}